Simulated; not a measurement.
{"guest": "Co", "face": "TiN(100)", "about": "Co in place of N, from the face inwards. That bears on whether it gathers at the face of a growing film of TiN, or is buried in it.", "method": "Plane-wave PAW DFT in VASP 6.6.1, with its usual datasets at 450 eV. rev-vdW-DF2 made the structures, from the proposals of the learned potential PET-MAD. RPBE, BEEF-vdW and r²SCAN+rVV10 are single points on those, with all lengths scaled to each one's own lattice. The face is an ideal one, in a small cell with no other defect, and energies are electronic unless they say otherwise. The slab is Ti48N48, 10.6 Å thick with its lowest 32 atoms held, in a cell of 0.72 nm² by 24.1 Å. Its k-mesh is 3×3 for structures and 4×4 shifted for energies, which are extrapolated from a Gaussian smearing of 0.2 eV, and have a dipole correction. The guest's runs have spin, starting with a moment on the guest or from another method's orbitals, and rev-vdW-DF2's nonlocal term has its form for spin. Against rev-vdW-DF2's, lengths are +1.1% in RPBE, +0.6% in BEEF-vdW, +0.0% in r²SCAN+rVV10. The guest is counted from ferromagnetic solid Co, and the atom that it replaces from NH3 less 3/2 H2, in the gas, which needn't be in equilibrium with this compound.", "search": "One N atom was replaced in each of 3 of its planes. At each site, PET-MAD relaxed 32 starts up to 1.5 Å off the site, and DFT the lowest one or two that stayed within 2.4 Å of it and left the other atoms on theirs. Any structure in which whole planes of the film had slid was set aside, even if lower, since these values are for the unfaulted film. The guest may be lower between the atoms, on top of the face, or where a neighbour has filled the site, none of which is sought here, and nor is any barrier.", "known_errors": ["Our check against measurements, mostly quoted ones, had only lone atoms in pure metals, with no halogen and only two on a lattice site. It added the interstitials' zero-point energies. For the deepest H's energy against the enthalpy of solution in the bulk, in 14 cases (H), rev-vdW-DF2 was off by a mean 0.11 eV (24% of their mean size), and by 21% in the changes between them, which met our mark. The first figure is 42% in RPBE, 52% in BEEF-vdW and 23% in r²SCAN+rVV10. For the face's state against the deepest, beside the enthalpy of segregation, in 15 cases (C, S, Si and H), rev-vdW-DF2 was off by a mean 0.29 eV (23% of their mean size), and by 56% in the changes between them, which missed our mark. The first figure is 25% in RPBE, 25% in BEEF-vdW and 30% in r²SCAN+rVV10. Those on a lattice site were off by 0.70 eV (50%) and 0.75 eV (79%), against measurements that we had marked beforehand as weak.", "In random samples, the differences between a case's states and tops moved by a mean 0.01 eV (1% of their mean size) and at most 0.10 eV, in 174 cases, with two more k-points each way in rev-vdW-DF2. Lone atoms' formation energies then moved by a mean 0.01 eV (1% of their mean size) and at most 0.14 eV, in 171 cases. The Bader charges' grid wasn't tested.", "Our DFT code, a second code with its own datasets, differed on the energies between states and tops by a mean 0.02 eV (1% of their mean size) and at most 0.14 eV, in 122 cases, and in r²SCAN+rVV10 by a mean 0.02 eV (1% of their mean size) and at most 0.15 eV, in 122 cases. It didn't repeat the formation energies.", "On lattice sites, a larger slab moved those differences in rev-vdW-DF2 by a mean 0.11 eV (13% of their mean size) and at most 0.53 eV, in 18 cases, and the formation energies by a mean 0.09 eV (5% of their mean size) and at most 0.59 eV, in 20 cases.", "Between the atoms, a larger slab moved those differences in rev-vdW-DF2 by a mean 0.08 eV (4% of their mean size) and at most 0.37 eV, in 9 cases, and the formation energies by a mean 0.05 eV (4% of their mean size) and at most 0.20 eV, in 9 cases.", "With three times the starts, on the same potential, 1 of 119 states and 1 of 15 tops were new or over 0.05 eV lower."], "sites": [{"site_under_the_outermost_atoms_Å": 0.0, "the_guest_lies": "beside or over the vacancy, rather than in it", "formation_energy_eV": {"rev-vdW-DF2": 3.31, "RPBE": 2.65, "BEEF-vdW": 2.98, "r²SCAN+rVV10": 3.67, "range": "1.02 eV, 32% of their mean size", "signs": "agree"}, "energy_over_that_at_4.3_Å_eV": {"rev-vdW-DF2": -1.61, "RPBE": -1.61, "BEEF-vdW": -1.68, "r²SCAN+rVV10": -1.64, "range": "0.07 eV, 4% of their mean size", "signs": "agree"}, "in_rev-vdW-DF2": {"move_off_the_site_Å": 0.81, "height_over_the_clean_face's_outermost_atoms_Å": 0.81, "nearest_neighbours_Å": {"Ti": [2.4, 2.4, 2.4, 2.4]}, "bader_charge_e": -1.03, "largest_move_of_a_film_atom_Å": 0.11, "change_of_the_cell's_moment_μB": 0.8, "it_and_its_neighbours_Å": "Co 0.00 0.00 0.81; Ti 0.00 -2.21 -0.13; Ti 2.21 0.00 -0.13; Ti -2.21 0.00 -0.13; Ti 0.00 2.21 -0.13"}}, {"site_under_the_outermost_atoms_Å": 2.1, "the_guest_lies": "in the site", "formation_energy_eV": {"rev-vdW-DF2": 4.87, "RPBE": 4.22, "BEEF-vdW": 4.62, "r²SCAN+rVV10": 5.17, "range": "0.95 eV, 20% of their mean size", "signs": "agree"}, "energy_over_that_at_4.3_Å_eV": {"signs": "agree"}, "in_rev-vdW-DF2": {"move_off_the_site_Å": 0.18, "height_over_the_clean_face's_outermost_atoms_Å": -1.96, "nearest_neighbours_Å": {"Ti": [2.15, 2.2, 2.2, 2.2, 2.2, 2.4]}, "bader_charge_e": -1.23, "largest_move_of_a_film_atom_Å": 0.36, "change_of_the_cell's_moment_μB": 0.0, "it_and_its_neighbours_Å": "Co 0.00 0.00 -1.96; Ti 0.00 0.00 0.19; Ti 2.19 0.00 -2.17; Ti -2.19 0.00 -2.17; Ti 0.00 2.19 -2.17; Ti 0.00 -2.19 -2.17; Ti 0.00 0.00 -4.36"}}, {"site_under_the_outermost_atoms_Å": 4.3, "the_guest_lies": "in the site", "formation_energy_eV": {"rev-vdW-DF2": 4.92, "RPBE": 4.26, "BEEF-vdW": 4.66, "r²SCAN+rVV10": 5.31, "range": "1.05 eV, 22% of their mean size", "signs": "agree"}, "in_rev-vdW-DF2": {"move_off_the_site_Å": 0.08, "height_over_the_clean_face's_outermost_atoms_Å": -4.22, "nearest_neighbours_Å": {"Ti": [2.22, 2.22, 2.22, 2.22, 2.23, 2.25]}, "bader_charge_e": -1.18, "largest_move_of_a_film_atom_Å": 0.23, "it_and_its_neighbours_Å": "Co 0.00 0.00 -4.22; Ti 0.00 2.22 -4.22; Ti -2.22 0.00 -4.22; Ti 0.00 -2.22 -4.22; Ti 2.22 0.00 -4.22; Ti 0.00 0.00 -6.45; Ti 0.00 0.00 -1.97"}}], "doubts": ["Some of these results are doubtful; see the notes after them."], "notes_on_the_results": {"doubts": ["1 of DFT's relaxations failed, so a lower state may have been missed.", "The state at 2.1 Å has almost no net moment in rev-vdW-DF2, RPBE, BEEF-vdW and r²SCAN+rVV10, and a second start, from scratch, found no lower state.", "The state at 4.3 Å has almost no net moment in rev-vdW-DF2, RPBE, BEEF-vdW and r²SCAN+rVV10, and a second start, from scratch, found no lower state."]}, "run_times": ["rev-vdW-DF2 single points on a crystal at several volumes in VASP, 2 runs (2 atoms): 432 to 486 s each on 16 vCPUs (AMD EPYC).", "RPBE single points on a crystal at several volumes in VASP, 2 runs (2 atoms): 38 to 76 s each on 16 vCPUs (AMD EPYC).", "BEEF-vdW single points on a crystal at several volumes in VASP, 2 runs (2 atoms): 399 s each on 16 vCPUs (AMD EPYC).", "r²SCAN+rVV10 single points on a crystal at several volumes in VASP, 2 runs (2 atoms): 128 to 214 s each on 16 vCPUs (AMD EPYC).", "a search with the learned potential PET-MAD, 4 runs (96 atoms): 50 to 76 s each on 16 vCPUs (AMD EPYC, Intel Xeon).", "rev-vdW-DF2 relaxation of a slab in VASP, with the learned potential PET-MAD choosing the steps, 5 runs (96 atoms): 2,217 to 25,128 s each on 16 vCPUs (AMD EPYC).", "rev-vdW-DF2 single point on a slab in VASP, with Bader's charges by critic2, 3 runs (96 atoms): 1,274 to 17,735 s each on 16 vCPUs (AMD EPYC).", "RPBE, BEEF-vdW and r²SCAN+rVV10 single points on a slab in VASP, 4 runs (96 atoms): 6,830 to 19,857 s each on 16 vCPUs (AMD EPYC, Intel Xeon).", "rev-vdW-DF2 test for spin in VASP (96 atoms): 16,120 s on 16 vCPUs (AMD EPYC).", "a run of VASP, with no result as it passed its time limit, 2 runs: 24,004 to 36,004 s each on 16 vCPUs (AMD EPYC).", "rev-vdW-DF2 single point on a slab in VASP, with Bader's charges by critic2 (96 atoms): 18,610 s on 32 vCPUs (AMD EPYC).", "a run of VASP, with no result as it passed its time limit: 36,004 s on 32 vCPUs (Intel Xeon).", "rev-vdW-DF2 single point on a slab in VASP, as a second start for a guest's moment, 2 runs (96 atoms): 2,753 to 5,988 s each on 32 vCPUs (AMD EPYC).", "RPBE single point on a slab in VASP, as a second start for a guest's moment, 2 runs (96 atoms): 2,178 to 2,194 s each on 32 vCPUs (Intel Xeon).", "BEEF-vdW single point on a slab in VASP, as a second start for a guest's moment, 2 runs (96 atoms): 3,229 to 4,672 s each on 32 vCPUs (AMD EPYC).", "r²SCAN+rVV10 single point on a slab in VASP, as a second start for a guest's moment, 2 runs (96 atoms): 4,350 to 11,462 s each on 32 vCPUs (AMD EPYC, Intel Xeon).", "rev-vdW-DF2 relaxation of a molecule, and its single points in four functionals, in VASP, 2 runs (2 to 4 atoms): 132 to 197 s each on 16 vCPUs (AMD EPYC, Intel Xeon)."]}